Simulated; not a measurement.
{"formula": "Pd(IO3)2", "space_group": "Pbca", "property": "relaxed structure and ground state", "method": {"name": "r²SCAN+rVV10", "program": "dft", "spin_orbit_shift_from": {"band gap": "r²SCAN+rVV10+SOC", "formation energy": "r²SCAN+rVV10+SOC"}, "in_general": "The crystal is relaxed with density functional theory in a plane-wave PAW code, using r²SCAN+rVV10, with spin. That is r²SCAN, a meta-GGA functional, with the nonlocal rVV10 term for dispersion forces. DFT starts from a learned potential's guess (PET-MAD or PET-OMat) where that lies near the starting structure, and from the starting structure too where the guess goes far. A few collinear magnetic orders are tried wherever a moment survives, and the relaxation keeps the starting symmetry unless such an order lowers it. All this is at 0 K, for perfectly ordered crystals, without zero-point energy, spin–orbit coupling or a Hubbard U."}, "values": {"volume_Å3_per_atom": 14.4, "density_g_per_cm3": 5.85, "formation_energy_eV_per_atom": -0.354, "cohesive_energy_eV_per_atom": 3.07, "band_gap_eV": 1.37, "least_direct_gap_eV": 1.53, "formation_energy_with_spin_orbit_eV_per_atom": -0.342, "band_gap_with_spin_orbit_eV": 1.33, "magnetic_order": "none"}, "structure": {"cell": {"a": 5.858, "b": 5.947, "c": 14.876}, "sites": [["Pd", "4a", 0, 0, 0], ["I", "8c", 0.0355, 0.076, 0.3482], ["O", "8c", 0.1178, 0.6764, 0.6054], ["O", "8c", 0.1849, -0.0138, 0.4495], ["O", "8c", 0.2429, 0.7216, 0.2853]], "relaxed_in": "r²SCAN+rVV10", "starting_structure": "a measured one from the Crystallography Open Database", "before_relaxation": {"space_group": "Pbca", "cell": {"a": 5.839, "b": 6.037, "c": 15.071}, "sites": [["Pd", "4a", 0, 0, 0], ["I", "8c", 0.0369, 0.0905, 0.3486], ["O", "8c", 0.1213, 0.6716, 0.6045], ["O", "8c", 0.1838, 0.0044, 0.448], ["O", "8c", 0.2449, 0.7341, 0.2859]]}}, "measured": ["Measured at an unlisted temperature: a = 5.839 Å, b = 6.037 Å and c = 15.071 Å (Sun et al., Inorganic Chemistry, 2010; COD 4316838). The relaxed volume is 2.5% smaller. In the measured cell, the relaxed fractional coordinates put every atom within 0.12 Å of its measured place."], "notes_on_the_results": {"notes": ["Relaxed Pd(IO₃)₂: space group Pbca, 36 atoms in the primitive cell, 14.40 Å³ per atom, 5.85 g/cm³", "Neighbours: Pd has 4 O (2 at 2.00 and 2 at 2.01 Å) [PdO₄ square]. I has 3 O (2 at 1.82 and 1 at 1.86 Å) [IO₃ trigonal pyramid]. O1 has 1 I at 1.86 Å and 1 Pd at 2.01 Å (I–O–Pd 123°). O2 has 1 I at 1.82 Å and 1 Pd at 2.00 Å (I–O–Pd 138°). O3 has 1 I at 1.82 Å.", "The strongest bonds, judged by their lengths, form layers, and the shortest contact between those is I–O at 2.71 Å.", "Formation energy: −0.354 eV per atom, from fcc Pd (space group Fm-3m, ferromagnetic in r²SCAN+rVV10, unlike the real metal; the moments lower it by about 10 meV per atom), solid I₂ (space group Cmce) and O₂ molecules.", "Magnetism: no moments survive from a start with parallel spins.", "Band gap (r²SCAN+rVV10): 1.37 eV, indirect, from the zone-boundary point k = (0.5, 0.5, 0.5) to a point near k = (0, 0.25, 0). The least direct gap is 1.53 eV, at a point near k = (0, 0.19, 0). Here k is in the reciprocal axes of the conventional cell.", "Band gap in r²SCAN+rVV10, with spin–orbit coupling: 1.33 eV, against 1.37 eV without it. With it the least direct gap is 1.49 eV.", "In r²SCAN+rVV10 the coupling raises the formation energy by 0.012 eV per atom, to −0.342."]}, "run_times": {"this_calculation": ["The learned potential PET-MAD, first guess at the structure, which DFT may not use (36 atoms): 17 s on 4 vCPUs (Intel Xeon).", "r²SCAN+rVV10 single point (36 atoms, 18 k-points, spin-polarised): 28 s on 16 vCPUs (Intel Xeon).", "r²SCAN+rVV10 single point (36 atoms, 12 k-points): 48 s on 4 vCPUs (Intel Xeon).", "r²SCAN+rVV10 relaxation, 2 runs (36 atoms): 12 s (80 k-points, 2 steps) and 39 s (18 k-points, 10 steps) on 16 vCPUs.", "r²SCAN+rVV10 single point with band energies, 3 runs (36 atoms, 18 k-points): from 15 s (bands at 10 k-points) to 22 s (bands at 30 k-points) on 16 vCPUs (AMD EPYC), summing to 53 s.", "r²SCAN+rVV10+SOC single point with band energies (36 atoms, 12 k-points, bands at 14 k-points): 47 s on 16 vCPUs (AMD EPYC).", "Together these used 52 vCPU-minutes."]}}